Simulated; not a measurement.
{"formula": "Na5P3O10", "space_group": "C2/c", "property": "refractive index and optical absorption", "method": {"name": "r²SCAN by independent particles, moved to HSE06's gap, without excitons, local fields, phonons or spin–orbit coupling", "program": "dft", "known_error": "In our tests on 54 crystals with direct gaps over 1.2 eV, it missed the refractive index measured below the gap by 3% on average, while Abbe numbers were about a quarter too high, and absorption near the edge was often only half the measured."}, "notes": ["The onsets share the error of HSE06's gap. In our tests on 19 crystals other than halides to which it gave over 6 eV, HSE06 missed the measured gap, mostly an edge of absorption, by 0.65 eV on average, and was usually too narrow.", "The remaining notes are on the crystal's structure and ground state.", "The gap in r²SCAN is typically 20 to 30% too narrow, by our tests."], "structure": {"cell": {"a": 15.918, "b": 5.201, "c": 11.186, "beta": 92.75}, "sites": [["Na", "4c", 0.25, 0.25, 0], ["Na", "8f", 0.038, 0.2395, 0.9603], ["Na", "8f", 0.1586, 0.2334, 0.7084], ["P", "4e", 0, 0.1977, 0.25], ["P", "8f", 0.1468, 0.3034, 0.4015], ["O", "8f", 0.0393, 0.0483, 0.1525], ["O", "8f", 0.0664, 0.399, 0.3071], ["O", "8f", 0.1186, 0.4094, 0.5197], ["O", "8f", 0.1501, 0.0135, 0.3931], ["O", "8f", 0.22, 0.447, 0.3525]], "relaxed_in": "r²SCAN", "starting_structure": "a measured one from the Crystallography Open Database"}, "values": {"refractive_index_at_long_wavelengths": 1.51, "electronic_permittivity": 2.27, "refractive_index_at_589_nm": 1.52, "refractive_index_at_589_nm_by_polarisation": {"at 45° from c": 1.51, "along b": 1.52, "at 42° from a": 1.52}, "birefringence_at_long_wavelengths": 0.015, "birefringence_at_589_nm": 0.015, "abbe_number": 78, "onset_of_direct_absorption_at_1_per_μm_eV": 7.62, "onset_above_band_gap_eV": 1.04, "onset_of_direct_absorption_at_10_per_μm_eV": 8.46, "direct_absorption_at_589_nm_per_μm": 0, "efficiency_of_an_ideal_solar_cell_0.5_μm_thick_by_direct_absorption_percent": 0.0}, "measured": ["Measured on Na5P3O10 (β): refractive index 1.502 (at 589 nm, greatest principal value).", "Measured on Na5P3O10 (α): refractive index 1.477 (at 589 nm, least principal value).", "Measured on Na5P3O10 (α): refractive index 1.478 (at 589 nm, middle principal value).", "Measured on Na5P3O10 (β): refractive index 1.477 (at 589 nm, middle principal value).", "Measured on Na5P3O10 (α): refractive index 1.504 (at 589 nm, greatest principal value)."], "ground_state": {"method": "r²SCAN", "program": "dft", "energy_above_hull_meV_per_atom": 0, "magnetic_order": "none"}, "notes_on_the_results": {"notes": ["Every transition is moved up by 1.13 eV, which makes the least direct gap 6.72 eV, as in HSE06. The band gap in HSE06 is 6.58 eV, and without phonons nothing is absorbed between the two.", "The transition across r²SCAN's least direct gap, at Γ, is forbidden or nearly so: its Kane energy 2|p|²/m is under 0.01 eV. The first transition at that point whose mean Kane energy is 1 eV or more lies 1.09 eV higher.", "Direct absorption that is under 1 per μm, but can still matter in a thick piece, begins at the least direct gap of 6.72 eV.", "Some polarisation reaches 1 per μm at 7.33 eV, and at 7.79 eV all of them do, a spread of 0.45 eV. The first polarisation lies at 31° from c and the last at 45° from a, 79° apart.", "Up to 14 eV, the mean ε₂, smoothed, has a peak of 2.5 at 12.2 eV.", "The remaining notes are on the crystal's structure and ground state.", "Another structure of this formula, a measured one (COD 2310801) in space group C2/c too but with its atoms arranged differently, lies 7 meV per atom above the crystal."]}, "run_times": {"this_property": ["HSE06 single point with band energies (36 atoms, 12 k-points, bands at 4 k-points): 37 s on 16 vCPUs (AMD EPYC).", "r²SCAN single point with independent-particle optics, 2 runs (36 atoms, 48 k-points): 24 s (1 k-point for the optics, 71 empty bands) and 5.3 min (109 empty bands) on 16 vCPUs (AMD EPYC).", "Together these used 1.7 vCPU-hours."]}}